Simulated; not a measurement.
{"formula": "CaRu2P2", "space_group": "I4/mmm", "property": "relaxed structure and formation energy", "method": {"name": "r²SCAN", "program": "dft", "known_error": "On compounds other than oxides and halides in our tests, it missed measured formation enthalpies by 0.06 eV per atom and volumes by 1.6% on average. Its competing phases and elements may have used any of our builds. Put on one zero, their energies agreed within 0.13 meV per atom in nine of ten, but about one magnetic run in fifty ended in another state."}, "notes": ["A learned potential took the relaxation's first steps, and DFT finished it. No distortion of lower symmetry was looked for, except any that an order of spins or orbitals brings, so the crystal may be unstable against one.", "The hull is built from a list of measured and predicted phases of these elements, in the same method. Most of those were relaxed by a learned potential and then loosely by DFT, which in a few left the potential's cell as it was.", "In our tests the cohesive energies of 22 transition metals missed by 0.4 eV per atom on average, and a compound carries its elements' errors in proportion.", "The states at the Fermi level are averaged over about 0.1 eV.", "The formation energy is relative to fcc Ca, hcp Ru and black P (measured enthalpies usually start from red P or else from white P, which lies higher).", "Our list of phases has no other structure of this formula, so none was compared."], "values": {"formation_energy_eV_per_atom": -1.028, "energy_above_hull_meV_per_atom": 0, "cohesive_energy_eV_per_atom": 5.32, "band_gap_eV": 0.0, "states_at_fermi_level_per_eV_per_atom": 0.25, "unenhanced_sommerfeld_coefficient_mJ_per_K2_per_mol_of_atoms": 0.59, "density_g_per_cm3": 6.24, "volume_Å3_per_atom": 16.18, "magnetic_order": "none", "dimensions_of_bonding": 3, "is_polar": false, "nearest_neighbours_Å": {"Ru–P": 2.32, "Ca–P": 3.16}, "neighbours": {"Ca": "8 P at 3.16 Å [2 more P at 3.61 Å]", "Ru": "4 P at 2.32 Å and 4 Ru at 2.86 Å [RuP₄ tetrahedron, angles 104 to 121°]", "P": "4 Ru at 2.32 Å, 1 P at 2.67 Å and 4 Ca at 3.16 Å"}, "shortest_distances_of_other_pairs_Å": {"Ca–Ru": 3.19}, "lowest_mixture_of_other_formulas": [{"formula": "Ca2Ru12P7", "space_group": "P-6", "share_of_atoms": 0.663, "formation_energy_eV_per_atom": -0.713, "structure_is_from": "Alexandria"}, {"formula": "CaP", "space_group": "P-62m", "share_of_atoms": 0.274, "formation_energy_eV_per_atom": -1.283, "structure_is_from": "the Materials Project"}, {"formula": "RuP2", "space_group": "Pnnm", "share_of_atoms": 0.063, "formation_energy_eV_per_atom": -0.69, "structure_is_from": "the Materials Project"}], "energy_above_that_mixture_meV_per_atom": -160}, "structure": {"cell": {"a": 4.046, "c": 9.884}, "sites": [["Ca", "2a", 0, 0, 0], ["Ru", "4d", 0, 0.5, 0.25], ["P", "4e", 0, 0, 0.365]], "relaxed_in": "r²SCAN", "before_relaxation": {"source": "a calculated one from the Materials Project", "space_group": "I4/mmm", "cell": {"a": 4.047, "c": 9.927}, "sites": [["Ca", "2a", 0, 0, 0], ["Ru", "4d", 0, 0.5, 0.25], ["P", "4e", 0, 0, 0.3643]]}}, "notes_on_the_results": {"notes": ["Through its 8 P, Ca shares faces with 4 Ca, edges with 4 Ca and 8 Ru, and corners with 16 Ru. Through its 4 P, Ru shares edges with 4 Ca and 4 Ru, and corners with 8 Ca and 4 Ru (Ru–P–Ru 121°).", "The relaxed crystal is itself among the listed phases, one from the Materials Project, and the Materials Project or the COD lists a sample in its space group.", "No lower state came from starting with parallel spins."]}, "run_times": {"relaxation_and_ground_state": ["r²SCAN single point, 5 runs (5 atoms): from 5 s (400 k-points, light settings) to 8 s (1,125 k-points) on 4 vCPUs (AMD EPYC), summing to 34 s.", "r²SCAN relaxation (5 atoms, 512 k-points, 6 steps): 12 s on 4 vCPUs (AMD EPYC).", "r²SCAN single point with band energies (5 atoms, 576 k-points, bands at 284 k-points): 12 s on 4 vCPUs (AMD EPYC).", "Together these used 3.9 vCPU-minutes."]}}